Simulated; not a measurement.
{"formula": "Cu3Ag", "space_group": "R-3m", "property": "electric field gradients and quadrupole couplings", "method": {"name": "r²SCAN", "program": "dft", "known_error": "In our tests on 74 crystals, 83 quadrupole couplings of various elements lay typically 10% from the measured ones, and within 25% four times in five, though small ones can be far off."}, "caution": "Some of these results are doubtful; see the notes after them.", "structure": {"cell": {"a": 2.669, "c": 25.432}, "sites": [["Cu", "3a", 0, 0, 0], ["Cu", "6c", 0, 0, 0.2557], ["Ag", "3b", 0, 0, 0.5]], "relaxed_in": "r²SCAN", "starting_structure": "a calculated one from the Open Quantum Materials Database"}, "values": {"sites": null}, "ground_state": {"method": "r²SCAN", "program": "dft", "energy_above_hull_meV_per_atom": 114, "magnetic_order": "none"}, "notes_on_the_results": {"notes": ["The gradients are for atoms at rest. Vzz is the tensor's principal value of largest size, in 10²¹ V/m², and η its asymmetry. C_Q is the size of eQVzz/h, for ⁶³Cu, which has spin 3/2 and Q = −220 mb (Stone, IAEA, INDC(NDS)-0833, 2021). A site's number counts its element's sites in the structure's order. None is given as a value, since a gradient at Cu didn't settle.", "The gradient at Cu1 didn't settle, since its Vzz of about −0.41 changes by 0.12 on a coarser mesh of k-points.", "The gradient at Cu2 didn't settle, since its Vzz of about −0.02 changes by 0.09 on a coarser mesh of k-points.", "Vzz at other sites: Ag +1.75.", "At another element's site that isn't called unsure, a coarser mesh of k-points may change the gradient by up to a quarter, or by 0.04 × 10²¹ V/m² where it is small.", "The remaining notes are on the crystal's structure and ground state.", "Another structure of this formula, one from OQMD in space group P4/nmm, lies 57 meV per atom below the crystal."]}, "run_times": {"this_property": ["r²SCAN single point with electric field gradients (4 atoms, 21,296 k-points): 11 s on 16 vCPUs (AMD EPYC).", "r²SCAN single point with electric field gradients (4 atoms, 8,192 k-points): 78 s on 4 vCPUs (Intel Xeon).", "Together these used 8.1 vCPU-minutes."]}}